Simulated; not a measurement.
{"formula": "KZn(CO3)F", "space_group": "P-6c2", "property": "band gap under pressure", "method": {"name": "r²SCAN, from cells of slightly less and more volume with the shape and atoms relaxed, at 0 K", "program": "dft", "known_error": "In our tests of r²SCAN on nine mostly stiff crystals without moments, the gap's dE/d ln V was on average 1.0 eV from the measured one and its dE/dP 7 meV per GPa, though a soft crystal's error per GPa can be many times that."}, "notes": ["The remaining notes are on the crystal's structure and ground state.", "The gap in r²SCAN is typically 20 to 30% too narrow, by our tests."], "structure": {"cell": {"a": 5.003, "c": 8.368}, "sites": [["K", "2a", 0, 0, 0], ["Zn", "2d", "1/3", "2/3", 0.25], ["C", "2f", "2/3", "1/3", 0.25], ["O", "6k", 0.3971, 0.0918, 0.25], ["F", "2c", "1/3", "2/3", 0]], "relaxed_in": "r²SCAN", "starting_structure": "a measured one from the Crystallography Open Database"}, "values": {"gap_slope_with_pressure_meV_per_GPa": 26.7, "gap_slope_with_log_volume_eV": -1.66, "least_direct_gap_slope_with_log_volume_eV": -1.66, "hydrostatic_bulk_modulus_GPa": 62.1}, "ground_state": {"method": "r²SCAN", "program": "dft", "energy_above_hull_meV_per_atom": 0, "band_gap_eV": 4.85, "magnetic_order": "none"}, "notes_on_the_results": {"notes": ["With 2% less and more volume (steps of 0.02 in ln V), and the shape and atoms relaxed, the pressure changes by +1.30 and −1.19 GPa, which is a bulk modulus of 62.1 GPa. Each 1% of volume changes a by 0.31% and c by 0.38%.", "The r²SCAN gap changes by +32 meV when squeezed and by −35 meV when stretched, so dE/d ln V is −1.66 eV and dE/dP is 26.7 meV per GPa.", "The gap stays direct, so the least direct gap has nearly the same slope."]}, "run_times": {"this_property": ["r²SCAN relaxation in a fixed cell, 5 runs (14 atoms, 320 k-points): from 7 s (2 steps) to 15 s (4 steps) on 16 vCPUs (AMD EPYC), summing to 53 s.", "r²SCAN single point with band energies, 3 runs (14 atoms, 75 k-points, bands at 21 k-points): 10 to 14 s each on 4 vCPUs (AMD EPYC), summing to 35 s.", "Together these used 16 vCPU-minutes."]}}